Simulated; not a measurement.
{"formula": "Ca2NiIrO6", "space_group": "P2_1/c", "property": "refractive index and optical absorption", "method": {"name": "r²SCAN+U by independent particles, moved to HSE06's gap, without excitons, local fields, phonons or spin–orbit coupling", "program": "dft", "known_error": "We have no test on magnets, and in our tests on 54 other crystals with direct gaps over 1.2 eV, it missed the refractive index measured below the gap by 3% on average."}, "notes": ["Spin–orbit coupling, which is left out, may change the gap and this spectrum.", "The onsets share the error of HSE06's gap. In our tests on 44 magnetic insulators of 3d metals, HSE06 missed the measured gap, mostly an edge of absorption, by 0.7 eV on average, and was usually too wide.", "The remaining notes are on the crystal's structure and ground state.", "With spin–orbit coupling a gap in r²SCAN+U is usually too narrow, so it needn't be nearer the real one than the gap without.", "The magnetic orders were compared without spin–orbit coupling, which is strong on Ir, and can change which is lowest.", "r²SCAN+U can choose the wrong magnetic order, or give one to a crystal that really has none."], "caution": "Some of these results are doubtful; see the notes after them.", "structure": {"cell": {"a": 5.354, "b": 5.551, "c": 9.31, "beta": 124.87}, "sites": [["Ca", "4e", 0.2335, 0.0596, 0.7484], ["Ni", "2a", 0, 0, 0], ["Ir", "2d", 0.5, 0, 0.5], ["O", "4e", 0.1612, 0.194, 0.454], ["O", "4e", 0.2604, 0.7113, 0.4497], ["O", "4e", 0.3506, 0.0276, 0.2568]], "relaxed_in": "r²SCAN+U (U = 2.4 eV on Ni)", "starting_structure": "a calculated one from the Materials Project"}, "values": {"refractive_index_at_long_wavelengths": 2.61, "electronic_permittivity": 6.8, "refractive_index_at_589_nm": 3.47, "refractive_index_at_589_nm_by_polarisation": {"at 23° from a": 3.21, "at 60° from c": 3.4, "at 18° from b": 3.77}, "birefringence_at_long_wavelengths": 0.097, "birefringence_at_589_nm": 0.564, "abbe_number": null, "onset_of_direct_absorption_at_1_per_μm_eV": 1.92, "onset_above_band_gap_eV": 0.07, "onset_of_direct_absorption_at_10_per_μm_eV": 2.14, "direct_absorption_at_589_nm_per_μm": 7.0, "efficiency_of_an_ideal_solar_cell_0.5_μm_thick_by_direct_absorption_percent": 23.8}, "ground_state": {"method": "r²SCAN+U", "program": "dft", "energy_above_hull_meV_per_atom": 0, "magnetic_order": "antiferromagnetic"}, "notes_on_the_results": {"notes": ["Every transition is moved up by 1.11 eV, which makes the least direct gap 1.86 eV, as in HSE06. That is also its band gap.", "The transition across r²SCAN+U's least direct gap is weak: its Kane energy 2|p|²/m is 0.01 eV, as a mean over polarisations. No transition at that point up to 3.0 eV higher has a mean Kane energy of 1 eV.", "The polarisations' onsets lie close together: their spread, from where one reaches 1 per μm to where all do, is 0.07 eV.", "Up to 9 eV, the mean ε₂, smoothed by 0.1 eV, has peaks of 6.8 at 2.4 eV, 9.6 at 3.4 eV and 3.8 at 6.0 eV.", "Light of 589 nm lies above the direct gap, so the index there is the real part of a complex one, which we haven't tested and which can change fast with the wavelength. The mean index doesn't rise from 656 nm to 486, where it is 3.14 and 2.55, so it has no Abbe number.", "Sunlight (AM1.5G) offers 18.1 mA/cm² above the band gap of 1.86 eV, of which a film 500 nm thick on a mirror, with no reflection at its front, absorbs 16.6. With only the radiative loss of a perfect absorber with that gap, a film's efficiency would be 23.8%. That is as uncertain as the absorption near the edge.", "The shift exceeds the gap that it corrects, so the strength of the absorption near the edge is uncertain. Where that absorption is strong, the index is uncertain too, even at long wavelengths. In a magnet one shift for all transitions is crude, and those within an ion's own shell, which colour many such crystals, are missing. Its magnetic order, with its orbitals, has less symmetry than the given structure, and so adds to any difference between polarisations. Domains, or warmth, would average that part out. If p, d or f levels of Ir form a band edge, spin–orbit coupling mixes them, which can brighten a weak or forbidden transition, though not one that parity forbids.", "HSE06 can hold up moments and open a false gap in a compound of a 4d or 5d metal that is really a metal, as many ruthenates and molybdates are.", "The remaining notes are on the crystal's structure and ground state.", "In its magnetic order, a distortion shifts atoms by up to 0.03 Å, which is averaged out in the structure that is given.", "The ground state's band edges weren't searched for again with spin–orbit coupling, so its gap with that may be too wide.", "The crystal has moments on Ir, which has no U, and in our tests on such compounds the gap in r²SCAN+U was typically a third of HSE06's."]}, "run_times": {"this_property": ["HSE06 single point (40 atoms, 16 k-points, spin-polarised): 1.9 min on 16 vCPUs (AMD EPYC).", "r²SCAN+U single point with independent-particle optics (40 atoms, 96 k-points, 367 bands, k·p interpolation between the k-points, spin-polarised): 9.4 min on 16 vCPUs (AMD EPYC).", "r²SCAN+U single point with independent-particle optics (40 atoms, 96 k-points, 1 k-point for the optics, 129 empty bands, spin-polarised): 4.2 min on 16 vCPUs (AMD EPYC).", "Together these used 4.1 vCPU-hours."]}}